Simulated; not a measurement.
{"formula": "SrRhF6", "space_group": "R-3", "property": "refractive index and optical absorption", "method": {"name": "r²SCAN by independent particles, moved to HSE06's gap, without excitons, local fields, phonons or spin–orbit coupling", "program": "dft", "known_error": "We have no test on magnets, and in our tests on 54 other crystals with direct gaps over 1.2 eV, it missed the refractive index measured below the gap by 3% on average."}, "notes": ["The onsets share the error of HSE06's gap. In our one test on a magnet of a 4d or 5d metal HSE06's gap was about 2 eV wider than the measured one, and in 44 magnetic insulators of 3d metals it missed by 0.7 eV on average.", "Coordinates of k are in the reciprocal axes of the conventional cell.", "The remaining notes are on the crystal's structure and ground state.", "r²SCAN can choose the wrong magnetic order, or give one to a crystal that really has none."], "caution": "Some of these results are doubtful; see the notes after them.", "structure": {"cell": {"a": 5.316, "c": 15.145}, "sites": [["Sr", "3a", 0, 0, 0], ["Rh", "3b", 0, 0, 0.5], ["F", "18f", 0.0284, 0.3039, 0.4254]], "relaxed_in": "r²SCAN", "starting_structure": "a calculated one from the Alexandria database"}, "values": {"refractive_index_at_long_wavelengths": 1.62, "electronic_permittivity": 2.64, "refractive_index_at_589_nm": 1.72, "refractive_index_at_589_nm_by_polarisation": {"across c": 1.69, "along c": 1.76}, "birefringence_at_long_wavelengths": 0.026, "birefringence_at_589_nm": 0.066, "abbe_number": null, "onset_of_direct_absorption_at_1_per_μm_eV": 2.37, "onset_above_band_gap_eV": 0.13, "onset_of_direct_absorption_at_10_per_μm_eV": 2.39, "direct_absorption_at_589_nm_per_μm": 0, "efficiency_of_an_ideal_solar_cell_0.5_μm_thick_by_direct_absorption_percent": 4.6}, "ground_state": {"method": "r²SCAN", "program": "dft", "energy_above_hull_meV_per_atom": 36, "magnetic_order": "ferromagnetic", "kind_of_order_is_decided_in_this_method": false}, "notes_on_the_results": {"notes": ["Every transition is moved up by 1.85 eV, which makes the least direct gap 2.37 eV, as in HSE06. The band gap in HSE06 is 2.24 eV, and without phonons nothing is absorbed between the two.", "The transition across r²SCAN's least direct gap, at the zone-boundary point k = (0.5, 0, 0.5), is forbidden or nearly so: its Kane energy 2|p|²/m is under 0.01 eV. No transition at that point up to 3.0 eV higher has a mean Kane energy of 1 eV. But absorption is strong just above that gap, so the transition across the least direct gap doesn't describe the edge.", "Up to 9 eV, the mean ε₂, smoothed, has peaks of 2.3 at 5.2 eV, 0.24 at 6.5 eV and 3.8 at 8.1 eV.", "The mean index doesn't rise from 656 nm to 486, where it is 1.68 and 1.20, so it has no Abbe number.", "Sunlight (AM1.5G) offers 10.0 mA/cm² above the band gap of 2.24 eV, of which a film 500 nm thick on a mirror, with no reflection at its front, absorbs 2.6 by direct transitions. With only the radiative loss of a perfect absorber with that gap, a film's efficiency would be 4.6%. That is as uncertain as the absorption near the edge.", "The shift exceeds the gap that it corrects, so the strength of the absorption near the edge is uncertain. Where that absorption is strong, the index is uncertain too, even at long wavelengths. In a magnet one shift for all transitions is crude, and those within an ion's own shell, which colour many such crystals, are missing.", "The remaining notes are on the crystal's structure and ground state.", "The crystal lies 36 meV per atom above another structure of this formula, one built by analogy with a form of BaIrF₆, in space group R-3 too but with its atoms arranged differently.", "Another structure of this formula, one from the Materials Project in space group R-3m, lies 30 meV per atom below the crystal.", "The magnetic order is undecided, since the lowest states are too close to rank with confidence.", "The gap depends on the order: in r²SCAN and on the same k-points, another state, with opposed spins and no net moment, has a gap that is 0.13 eV wider.", "Without a U, the gap in r²SCAN of a compound with moments on an open d shell can be several times too narrow.", "The ground state leaves out spin–orbit coupling, which is strong on Rh, and can change or remove the moments, and with them the order and any gap."]}, "run_times": {"this_property": ["HSE06 single point (8 atoms, 4×4×4 k-mesh, spin-polarised): 16 s on 16 vCPUs (AMD EPYC).", "r²SCAN single point with independent-particle optics, 2 runs (8 atoms, 400 k-points, spin-polarised): 41 s (1 k-point for the optics, 22 empty bands) and 5.3 min (37 empty bands) on 4 vCPUs (AMD EPYC).", "Together these used 28 vCPU-minutes."]}}